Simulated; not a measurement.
{"formula": "Mg2SnVO6", "space_group": "P1", "property": "a calculation that gave no result", "of": {"calculation": "magnetocrystalline anisotropy", "settings": {"functional": "r2SCAN", "self-consistent": false}}, "method": {"name": "magnetocrystalline anisotropy, for the crystal as relaxed in r²SCAN+U (U = 1 eV on V)", "program": "dft"}, "notes": ["The remaining notes are on the crystal's structure and ground state.", "r²SCAN+U can choose the wrong magnetic order, or give one to a crystal that really has none.", "A U can give moments to a compound with one d electron that really has none, as it does the metal SrVO₃, and VO₂, whose ions really pair."], "structure": {"cell": {"a": 5.107, "b": 5.133, "c": 5.451, "alpha": 62.19, "beta": 62.4, "gamma": 60.71}, "sites": [["Mg", "1a", 0, 0, 0], ["Mg", "1a", 0.4945, 0.5075, 0.5037], ["Sn", "1a", 0.791, 0.7901, 0.6346], ["V", "1a", 0.2914, 0.2998, 0.1275], ["O", "1a", 0.088, 0.4002, 0.8375], ["O", "1a", 0.1776, 0.9257, 0.3249], ["O", "1a", 0.3938, 0.6885, 0.8293], ["O", "1a", 0.5479, 0.2015, 0.32], ["O", "1a", 0.6745, 0.0974, 0.8292], ["O", "1a", 0.9088, 0.5825, 0.3209]], "relaxed_in": "r²SCAN+U (U = 1 eV on V)", "starting_structure": "a calculated one from the Alexandria database"}, "ground_state": {"method": "r²SCAN+U", "program": "dft", "energy_above_hull_meV_per_atom": 52, "magnetic_order": "ferromagnetic"}, "notes_on_the_results": {"notes": ["The anisotropy is not settled, since second variation couldn't be solved, and self-consistent runs alone aren't made for an order of so low a symmetry. The finest k-mesh has 180 points, with a smearing of 0.05 eV."]}, "run_times": {"this_calculation": ["r²SCAN single point with force-theorem magnetic anisotropy, stopped by an error (10 atoms, 108 k-points, spin-polarised): 33 s on 16 vCPUs (AMD EPYC).", "r²SCAN single point (10 atoms, 108 k-points, spin-polarised): 52 s on 4 vCPUs (AMD EPYC).", "r²SCAN single point (10 atoms, 180 k-points, spin-polarised): 47 s on 16 vCPUs (AMD EPYC).", "pymatgen, Ewald sums of magnetic dipoles: 1 s on 4 vCPUs (AMD EPYC).", "Together these used 25 vCPU-minutes."]}}